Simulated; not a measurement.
{"formula": "PbCdMnF6", "space_group": "P-31c", "property": "refractive index and optical absorption", "method": {"name": "r²SCAN+U by independent particles, moved to HSE06's gap, without excitons, local fields, phonons or spin–orbit coupling", "program": "dft", "known_error": "We have no test on magnets, and in our tests on 54 other crystals with direct gaps over 1.2 eV, it missed the refractive index measured below the gap by 3% on average."}, "notes": ["In a magnet one shift for all transitions is crude, and those within an ion's own shell, which colour many such crystals, are missing. If p, d or f levels of Pb form a band edge, spin–orbit coupling mixes them, which can brighten a weak or forbidden transition, though not one that parity forbids, and can shrink the spread between polarisations.", "Spin–orbit coupling, which is left out, narrows the band gap by an estimated 0.19 eV, and may move the onsets by as much.", "The onsets share the error of HSE06's gap. In our tests on 44 magnetic insulators of 3d metals, HSE06 missed the measured gap, mostly an edge of absorption, by 0.7 eV on average, and was usually too wide.", "The remaining notes are on the crystal's structure and ground state.", "In our tests on five chlorides and bromides, the gap in r²SCAN with a U was up to 1.5 eV too narrow. We have tested no fluoride, whose gap may be several eV too narrow.", "With spin–orbit coupling a gap in r²SCAN+U is usually too narrow, so it needn't be nearer the real one than the gap without.", "r²SCAN+U can choose the wrong magnetic order, or give one to a crystal that really has none."], "caution": "The crystal's structure or ground state is in some doubt; see the notes after the results.", "structure": {"cell": {"a": 5.743, "c": 10.176}, "sites": [["Pb", "2b", 0, 0, 0], ["Cd", "2c", "1/3", "2/3", 0.25], ["Mn", "2d", "2/3", "1/3", 0.25], ["F", "12i", 0.0146, 0.3611, 0.6385]], "relaxed_in": "r²SCAN+U (U = 1.7 eV on Mn)", "starting_structure": "a calculated one from the Alexandria database"}, "values": {"refractive_index_at_long_wavelengths": 1.61, "electronic_permittivity": 2.6, "refractive_index_at_589_nm": 1.63, "refractive_index_at_589_nm_by_polarisation": {"across c": 1.64, "along c": 1.62}, "birefringence_at_long_wavelengths": 0.015, "birefringence_at_589_nm": 0.015, "abbe_number": 38, "onset_of_direct_absorption_at_1_per_μm_eV": 4.63, "onset_above_band_gap_eV": 0.7, "onset_of_direct_absorption_at_10_per_μm_eV": 6.04, "direct_absorption_at_589_nm_per_μm": 0, "efficiency_of_an_ideal_solar_cell_0.5_μm_thick_by_direct_absorption_percent": 0.0}, "ground_state": {"method": "r²SCAN+U", "program": "dft", "energy_above_hull_meV_per_atom": 46, "magnetic_order": "ferromagnetic", "kind_of_order_is_decided_in_this_method": false}, "notes_on_the_results": {"notes": ["Every transition is moved up by 1.09 eV, which makes the least direct gap 4.25 eV, as in HSE06. The band gap in HSE06 is 3.94 eV, and without phonons nothing is absorbed between the two.", "The transition across r²SCAN+U's least direct gap, at Γ, is forbidden or nearly so: its Kane energy 2|p|²/m is under 0.01 eV. The first transition at that point whose mean Kane energy is 1 eV or more lies 1.58 eV higher.", "Direct absorption that is under 1 per μm, but can still matter in a thick piece, begins at the least direct gap of 4.25 eV.", "Some polarisation reaches 1 per μm at 4.54 eV, and at 4.69 eV all of them do, a spread of 0.15 eV. By axis, it is first reached at 4.69 eV across c and 4.54 eV along c.", "Up to 11 eV, the mean ε₂, smoothed by 0.1 eV, has peaks of 0.55 at 5.0 eV, 1.9 at 6.8 eV and 2.9 at 8.3 eV.", "The remaining notes are on the crystal's structure and ground state.", "The magnetic order is undecided, since the lowest states are too close to rank with confidence.", "The gap depends on the order: in r²SCAN+U and on the same k-points, another state, with opposed spins and no net moment, has a gap that is 0.20 eV wider."]}, "run_times": {"this_property": ["HSE06 single point with band energies (18 atoms, 32 k-points, bands at 2 k-points, spin-polarised): 91 s on 16 vCPUs (Intel Xeon).", "r²SCAN+U single point with independent-particle optics (18 atoms, 196 k-points, 166 bands, k·p interpolation between the k-points, spin-polarised): 71 s on 16 vCPUs (Intel Xeon).", "r²SCAN+U single point with independent-particle optics (18 atoms, 196 k-points, 1 k-point for the optics, 41 empty bands, spin-polarised): 43 s on 16 vCPUs (Intel Xeon).", "Together these used 55 vCPU-minutes."]}}